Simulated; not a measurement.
{"formula": "C2H4K2N2O5", "space_group": "P2_1/c", "property": "relaxed structure and formation energy", "method": {"name": "r²SCAN+rVV10", "program": "dft", "known_error": "On molecular and organic crystals with hydrogen in our tests, none with a Hubbard U, it put 14 formation energies 0.1 eV per atom below their measured enthalpies, and made volumes 5% too small, on average. Its competing phases and elements may have used any of our builds. Put on one zero, their energies agreed within 0.13 meV per atom in nine of ten, but about one magnetic run in fifty ended in another state."}, "notes": ["The hull is built from a list of measured and predicted phases of these elements, in the same method. Most of those were relaxed by a learned potential and then loosely by DFT, which in a few left the potential's cell as it was.", "The formation energy leaves out zero-point energy, which matters with so much hydrogen.", "An organic compound can lie far above the hull and still keep, since its bonds change only over high barriers.", "The groups are judged by their atoms' distances, and leave out bonds to metals.", "A label such as K1 counts that element's sites, in the structure's order.", "The formation energy is relative to bcc K, graphite, O₂ molecules, N₂ molecules and H₂ molecules.", "Our list of phases has no other structure of this formula, so none was compared.", "The gap in r²SCAN+rVV10 is typically 20 to 30% too narrow, by our tests."], "structure": {"cell": {"a": 7.73, "b": 13.367, "c": 7.045, "beta": 109.96}, "sites": [["K", "4e", 0.1192, 0.0286, 0.3225], ["K", "4e", 0.1868, 0.7376, 0.22], ["C", "4e", 0.1841, 0.1896, 0.7397], ["C", "4e", 0.3493, 0.1236, 0.8556], ["O", "4e", 0.0381, 0.1482, 0.6319], ["O", "4e", 0.1916, 0.595, 0.5137], ["O", "4e", 0.2086, 0.2176, 0.2639], ["O", "4e", 0.2665, 0.5366, 0.2054], ["O", "4e", 0.4444, 0.6596, 0.0305], ["N", "4e", 0.2594, 0.5067, 0.5222], ["N", "4e", 0.2959, 0.0199, 0.8635], ["H", "4e", 0.4089, 0.1508, 1.0101], ["H", "4e", 0.4176, 0.6055, 0.1094], ["H", "4e", 0.4524, 0.1261, 0.7814], ["H", "4e", 0.4279, 0.1806, 0.3941]], "relaxed_in": "r²SCAN+rVV10", "before_relaxation": {"source": "a measured one from the Crystallography Open Database", "space_group": "P2_1/c", "cell": {"a": 7.96, "b": 13.368, "c": 7.131, "beta": 110.79}, "sites": [["K", "4e", 0.1183, 0.0278, 0.3203], ["K", "4e", 0.1838, 0.738, 0.2141], ["C", "4e", 0.186, 0.1915, 0.7473], ["C", "4e", 0.3454, 0.1237, 0.8587], ["O", "4e", 0.04, 0.1519, 0.6432], ["O", "4e", 0.1915, 0.5968, 0.5076], ["O", "4e", 0.2157, 0.2164, 0.272], ["O", "4e", 0.2604, 0.5358, 0.2031], ["O", "4e", 0.4367, 0.6594, 0.0313], ["N", "4e", 0.2587, 0.508, 0.5197], ["N", "4e", 0.291, 0.0198, 0.8625], ["H", "4e", 0.3956, 0.1462, 0.9939], ["H", "4e", 0.42, 0.6149, 0.094], ["H", "4e", 0.4344, 0.1264, 0.7986], ["H", "4e", 0.46, 0.1739, 0.414]]}}, "values": {"formation_energy_eV_per_atom": -0.918, "energy_above_hull_meV_per_atom": 331, "cohesive_energy_eV_per_atom": 4.28, "band_gap_eV": 3.44, "gap_is_direct": false, "least_direct_gap_eV": 3.46, "density_g_per_cm3": 2.08, "volume_Å3_per_atom": 11.4, "magnetic_order": "none", "covalent_groups_of_non_metals_per_formula_unit": {"C2H2N2O4": 1, "H2O": 1}, "dimensions_of_bonding": 2, "is_polar": false, "nearest_neighbours_Å": {"O–H": 0.98, "C–H": 1.09, "C–O": 1.25, "N–N": 1.29, "O–N": 1.29, "K–O": 2.67}, "neighbours": {"K1": "7 O at 2.69 to 2.94 Å and 1 N at 2.73 Å [2 more N at 3.09 to 3.11 Å]", "K2": "8 O at 2.67 to 3.11 Å", "C1": "2 O at 1.25 and 1.26 Å (125° apart) and 1 C at 1.54 Å", "C2": "2 H at 1.09 Å (110° apart), 1 N at 1.45 Å and 1 C at 1.54 Å (N–C–C 112°)", "O1": "1 C at 1.25 Å and 4 K (1 at 2.73, 2 at 2.77 and 1 at 2.94 Å)", "O2": "1 N at 1.29 Å and 4 K at 2.67 to 2.93 Å", "O3": "1 C at 1.26 Å and 2 K at 2.69 and 3.11 Å", "O4": "1 N at 1.30 Å and 3 K (1 at 2.69, 1 at 2.77 and 1 at 2.92 Å)", "O5": "2 H at 0.98 and 0.99 Å (106° apart) and 2 K at 2.77 and 2.94 Å (K–O–K 77°)", "N1": "1 O at 1.29 Å, 1 N at 1.29 Å (O–N–N 115°) and 1 K at 2.73 Å", "N2": "1 N at 1.29 Å, 1 O at 1.30 Å and 1 C at 1.45 Å", "H1 and H3": "1 C at 1.09 Å", "H2": "1 O at 0.98 Å, facing 1 O at 1.79 Å (O–H···O 153°)", "H4": "1 O at 0.99 Å, facing 1 O at 1.70 Å (O–H···O 180°)"}, "shortest_distances_of_other_pairs_Å": {"K–C": 3.13, "K–K": 3.54}, "lowest_mixture_of_other_formulas": [{"formula": "NH4CH2O2N", "space_group": "Ibam", "share_of_atoms": 0.407, "formation_energy_eV_per_atom": -0.731, "structure_is_from": "the Materials Project"}, {"formula": "K2CO3", "space_group": "P2_1/c", "share_of_atoms": 0.252, "formation_energy_eV_per_atom": -1.955, "structure_is_from": "the Materials Project"}, {"formula": "KHCO3", "space_group": "P-1", "share_of_atoms": 0.237, "formation_energy_eV_per_atom": -1.664, "structure_is_from": "the Materials Project"}, {"formula": "K2C3O3N3H", "space_group": "Cmcm", "share_of_atoms": 0.059, "formation_energy_eV_per_atom": -1.063}, {"formula": "N2", "space_group": "P4_2/mnm", "share_of_atoms": 0.044, "formation_energy_eV_per_atom": -0.047, "structure_is_from": "the Materials Project"}], "energy_above_that_mixture_meV_per_atom": 331}, "measured": ["Measured at 150 K: a = 7.960 Å, b = 13.368 Å, c = 7.131 Å and β = 110.79° (Journal of Organic Chemistry, 2012; COD 4027426). The relaxed volume is 3.5% smaller. In the measured cell, the relaxed fractional coordinates put every atom but H within 0.10 Å of its measured place, and every H within 0.26 Å. A measured place of H is often rough, above all where it was found with X-rays, which hardly see H and put it too near the atom that it is bonded to.", "Measured: volume 11.82 Å³/atom (150 K, diffraction)."], "notes_on_the_results": {"notes": ["DFT reaches this structure both by itself and after a learned potential has taken the relaxation's first steps. No distortion of lower symmetry was looked for, except any that an order of spins or orbitals brings, so the crystal may be unstable against one.", "The strongest bonds, judged by their lengths, form layers, and the shortest contact between those is O–H at 1.70 Å. Between atoms other than H it is O–O at 2.69 Å.", "The relaxed crystal is itself among the listed phases, and the Materials Project or the COD lists a sample in its space group.", "No moments survive from a start with parallel spins.", "The band gap is indirect, from a point near k = (0.32, 0, −0.39) to a point near k = (0.19, 0, −0.06). At their nearest, the two edges' k-points lie 0.30 Å⁻¹ apart. The least direct gap lies at a point near k = (0.18, 0, −0.11). Here k is in the reciprocal axes of the conventional cell."]}, "run_times": {"relaxation_and_ground_state": ["The learned potential PET-MAD, first guess at the structure, which DFT may not use (60 atoms): 32 s on 4 vCPUs (AMD EPYC).", "r²SCAN+rVV10 single point, 2 runs (60 atoms, spin-polarised): 17 s (12 k-points) and 22 s (20 k-points) on 16 vCPUs (AMD EPYC).", "r²SCAN+rVV10 relaxation, 4 runs (60 atoms): from 22 s (60 k-points, 2 steps) to 51 s (12 k-points, 18 steps) on 16 vCPUs (AMD EPYC), summing to 2.2 min.", "r²SCAN+rVV10 single point with band energies, 2 runs (60 atoms, 20 k-points): 24 s (bands at 50 k-points) and 34 s (bands at 81 k-points) on 16 vCPUs (AMD EPYC).", "Together these used 63 vCPU-minutes."]}}